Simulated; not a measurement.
{"formula": "BiNiSe", "space_group": "P2_13", "property": "orbital make-up of the electronic states", "method": {"name": "r²SCAN, with Löwdin's projections of the states", "program": "our DFT code", "known_error": "In our tests on 61 crystals, our DFT code and VASP agreed within 0.05 eV on a centre and 1 point on a share nine times in ten, but another choice of orbitals often changes a share by 10 to 60% of itself, and typically moves a centre by 0.1 eV, or by 0.3 for an early metal's d and 0.7 for a metal's p."}, "notes": ["Our DFT code projects the states on free atoms' orbitals, made orthogonal by Löwdin's method, and our own script averages over energy, so counts and shares are approximate.", "A shell's centre is the mean energy of the middle 80% of its filled states, over all its element's atoms, and its marks are the means around their 10% and 90% points. Its count includes its share of the bonds, so a formally empty shell has one too.", "Energies are from the Fermi level, and states are counted down to −12 eV, or −17 for Bi 6s, Bi 6p and Se 4p. A shell may have gaps between its marks, so its centre is a mean and needn't be a level. Weight in a distant band can pull a mark far out, and the centre too.", "Densities of states are of both spins, and are converged to about 5%, except beside narrow peaks and in dips. Those at the Fermi level are averaged over about 0.1 eV, so beside a steep edge they take in its tail.", "The rest of the states lies in shells that aren't named, such as most elements' outer s, or in no orbital, as between the atoms. Most metals' empty p shells aren't projected on, so their neighbours' counts and shares take in part of that weight.", "These states are calculated without spin–orbit coupling, which would split Bi 6p and Se 4p."], "values": {"filled_shells": {"Bi 6s": {"electrons_per_atom": 1.9, "centre_eV": -11.09, "lower_mark_eV": -12.8, "upper_mark_eV": -6.5}, "Bi 6p": {"electrons_per_atom": 2.9, "centre_eV": -3.49, "lower_mark_eV": null, "upper_mark_eV": -1.1}, "Ni 3d": {"electrons_per_atom": 8.9, "centre_eV": -1.95, "lower_mark_eV": -3.5, "upper_mark_eV": -1.0}, "Se 4p": {"electrons_per_atom": 4.6, "centre_eV": -3.95, "lower_mark_eV": -6.2, "upper_mark_eV": -1.2}}, "states_at_the_fermi_level_per_eV_per_atom": 0.5, "mean_states_per_eV_per_atom_in_ranges_from_the_fermi_level": {"−1.5 to 0 eV": 0.72, "−0.3 to 0 eV": 0.68, "0 to 0.3 eV": 0.36, "0 to 1.5 eV": 0.39}, "shares_at_the_fermi_level_percent": {"Ni 3d": 53, "Se 4p": 24, "Bi 6p": 14, "Bi 6s": 4, "the rest": 5}, "states_at_the_fermi_level_per_eV_per_atom_of_its_element": {"Bi 6s": 0.06, "Bi 6p": 0.21, "Ni 3d": 0.79, "Se 4p": 0.36}}, "structure": {"cell": {"a": 6.219}, "sites": [["Bi", "4a", 0.1149, 0.1149, 0.1149], ["Ni", "4a", 0.7676, 0.7676, 0.7676], ["Se", "4a", 0.3746, 0.3746, 0.3746]], "relaxed_in": "r²SCAN", "starting_structure": "a calculated one from the Materials Project"}, "ground_state": {"method": "r²SCAN", "program": "our DFT code", "energy_above_hull_meV_per_atom": 15, "magnetic_order": "none"}, "notes_on_the_results": {"notes": ["Part of Bi 6p lies far down, among the s bands, which pull its lower mark down to −7.8 eV, so that isn't given as a value.", "Within 1.5 eV of the Fermi level the density of states, per eV and atom and averaged over about 0.1 eV, is highest (1.79) at −1.35 eV. It stays above half of that from −2.58 to −1.12 eV. Within 1.5 eV of the Fermi level it is lowest (0.095) at −0.65 eV."]}, "run_times": {"this_property": ["Our DFT code, r²SCAN single point with density of states (12 atoms, 6×6×6 k-mesh, 11×11×11 k-mesh for the density of states): 27 s on 16 vCPUs (AMD EPYC)."]}}